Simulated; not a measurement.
{"formula": "La4CoSnBi", "space_group": "Cmcm", "property": "surface energy and work function", "of": {"face": "(0 1 0)", "termination": "La, with La at 0.09 Å and SnBi at 0.59 Å beneath it as cut"}, "method": {"name": "r²SCAN on a slab", "program": "dft", "known_error": "In our r²SCAN tests, work functions were 0.2 eV too low on average and up to 0.7 (37 faces of 16 crystals), and five elements' mean surface energies within 21% of measurement; compounds' are untested."}, "notes": ["The surface stress is rough: in our test on one face of a metal, it went from 0.8 to 1.9 N/m with the mesh and the thickness.", "The cut breaks 4.0 La–Bi (3.35 Å) and 4.0 La–Sn (3.29 Å) bonds per nm², for the two new faces together.", "The slab is bare and stoichiometric. A learned potential (PET-OMat) chose its cut and starting positions, from which r²SCAN relaxed it. A reconstruction may have been missed, and no other thickness was tried.", "The values leave out spin–orbit coupling.", "The remaining notes are on the crystal's structure and ground state.", "r²SCAN puts the magnetic metals Cr, Fe and Co too low in energy beside many of their compounds, so one that has been made can seem unstable, most of all where that element is among its competing phases."], "structure": {"cell": {"a": 7.086, "b": 17.838, "c": 7.092}, "sites": [["La", "4c", 0, 0.0753, 0.25], ["La", "4c", 0, 0.4197, 0.25], ["La", "8d", 0.25, 0.25, 0], ["Co", "4c", 0, 0.2508, 0.25], ["Sn", "4c", 0, 0.8906, 0.25], ["Bi", "4c", 0, 0.6075, 0.25]], "relaxed_in": "r²SCAN", "starting_structure": "a calculated one from the Alexandria database", "slab": {"atoms": 28, "thickness_A": 17.8, "surface_cell": {"a": 7.09, "b": 7.09, "gamma": 90.0}}}, "values": {"surface_energy_J_per_m2": 0.52, "work_function_eV": 2.74, "tensile_surface_stress_averaged_over_directions_N_per_m": 0.6, "outer_atoms_move_out_from_slab_middle_A": {"La": -0.17}}, "ground_state": {"method": "r²SCAN", "program": "dft", "energy_above_hull_meV_per_atom": 14, "magnetic_order": "none"}, "run_times": {"this_property": ["The learned potential PET-OMat, first guess at the structure, which DFT may not use (14 atoms): 11 s on 4 vCPUs (AMD EPYC).", "The learned potential PET-OMat, screening and relaxations of candidate slabs, 4 runs: from 39 s (at most 112 atoms, 1 face) to 3.0 min (at most 112 atoms, 13 faces) on 16 vCPUs (Intel Xeon), summing to 5.9 min.", "r²SCAN relaxation in a fixed cell, 5 runs (cell with vacuum): from 95 s (28 atoms, 36 k-points, 5 steps) to 11 min (56 atoms, 12 k-points, 8 steps) on 16 vCPUs (Intel Xeon), summing to 27 min.", "r²SCAN single point, 9 runs: from 76 s (28 atoms, 64 k-points, cell with vacuum) to 6.6 min (56 atoms, 24 k-points, cell with vacuum) on 16 vCPUs (Intel Xeon), summing to 23 min.", "Together these used 15 vCPU-hours.", "These runs were for 5 cuts of its faces together."]}}